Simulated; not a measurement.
{"material": "amorphous SiO₂/largely crystalline HfO₂ with an oxide layer of In, at 3.6×10¹⁴ cations/cm²", "family": "thinner and thicker dipole layers between amorphous silica and largely crystalline hafnia", "design": {"dopant": "In", "codopant": null, "share": 50, "cations": 4}, "added_cations_1e14_per_cm2": {"In": 3.63}, "method": "Learned potentials made this structure. NEP89 quenched the two films, and PET-MAD relaxed them, and then, with every mass set to 25 u, melted the middle of the stack at 5000 K, held it at 3200 K for 4.5 ps, cooled it to 1400 K in 9 ps and then to 100 K, and relaxed it. r²SCAN at 500 eV (PAW, Γ point, dipole correction) then relaxed it for up to 12 steps, towards 0.12 eV/Å. Atoms tagged 0 stayed where the potentials put them, and those tagged 2 moved as one body. The undoped stacks' and crystalline oxides' values were calculated beforehand in the DFT code, with the same PAW files. A threshold shift is the vacuum step of a blank, which is the same stack with a layer of HfO₂, less this stack's. The blank's layer has as many cations as this one. What HSE06 adds to the blank is taken from a blank with eight. No cell was tested for whether bonds still join the silica to the hafnia.", "check_against_measurements": "At this dose the method failed its check. With La, Al and Y, mean shifts from the blank were 0.165 V off, where predicting no shift gives 0.166, though the three came out in the measured order. From the stack with no layer, which wasn't the check's zero, they were 0.05 V off. The measured values were interpolated or scaled from other doses, and the other elements and quantities are unchecked at this one. No measured shift was compared for In.", "limits": "There is no silicon channel, gate metal or fixed charge, and the layer was put at the interface by hand. The potentials have no explicit long-range electrostatics. PET-MAD's energies favour large dipoles more than r²SCAN's do, so it probably exaggerates differences between layers. The slab's free faces can set its gap. The melt's height is fixed by an assumed volume for each oxide, which the added thickness mostly repeats.", "note": "This is one small glass. Its step scatters from glass to glass by 0.6 to 1.2 V, depending on the layer, so only the mean of many is a prediction. A state's shares are as the DFT code divides it among the atoms, and another division would give other shares.", "zero_of_the_shifts": "The blank only adds HfO₂ to HfO₂, which should shift nothing, yet its vacuum step lies 0.21 ± 0.05 V from that of the stack with no layer, for an unknown cause. So the zero of these shifts is unsure by about that much, and those from the blank were mostly more negative than the measured ones. This layer's mean shift is negative from the blank and positive from the stack with no layer, so the calculation doesn't show which way it moves a threshold.", "threshold_shift_of_all_cells_V": {"mean": -0.152, "standard_error": 0.062, "cells": 127, "mean_from_the_stack_with_no_layer": 0.06}, "r2SCAN": {"vacuum_step_hafnia_less_silica_eV": -1.256, "slab_gap_eV": 3.271, "highest_filled_state_shares": {"Si": 0.01, "O": 0.94, "Hf": 0.04, "In": 0.01}, "lowest_empty_state_shares": {"Si": 0.04, "O": 0.53, "Hf": 0.04, "In": 0.39}, "threshold_shift_V": -0.146, "largest_force_left_eV_per_angstrom": 0.079, "dopants": {"In": {"effective_coordination_number": 5.09, "oxygen_bond_angstrom": 2.169, "share_of_its_oxygens_on_Si": 0.3, "share_of_its_oxygens_on_Hf": 0.87}}, "Si_O_Si_bridges": 42, "oxygens_on_one_Si": 12, "O_O_bonds": 0}, "structure_from_the_learned_potentials": {"cell_angstrom": [10.5, 10.5, 28.0], "elements": "Si O O Si Si Si Si O O Si Si O Si O O O O O O Si O O Si O O O O Si O Si O Si O O O O O O Si O O O Si O Si O Si Si O Si O Si Si O O Si O O O O O O O Si O Si O O O O O O O O O Hf Hf Hf O O O Hf O Hf O Hf O Hf Hf Hf O O O Hf O O Hf Hf O O Hf Hf O O O Hf O O Hf O O Hf O O O O O Hf Hf O O Hf O O Hf O O Hf Hf O O O O O O O O O O O Hf O O O O In O O In O In In O O", "tags": "0001100000110101011101100110010111110111010011111000110111100100101010101212122222122221221121121121212111221112112121221122122221112112112111221111111111", "positions_angstrom": [[0.76, 0.581, 6.04], [4.452, 4.374, 8.206], [8.65, 3.185, 6.929], [3.003, 4.724, 12.252], [9.675, 3.974, 10.756], [4.683, 7.5, 6.739], [5.706, 1.906, 6.132], [0.191, 9.733, 6.747], [2.17, 0.05, 5.387], [8.631, 1.666, 6.34], [6.376, 7.34, 10.759], [4.757, 7.254, 10.498], [9.533, 9.768, 7.889], [10.353, 6.78, 13.711], [4.379, 6.017, 6.126], [0.394, 3.112, 11.355], [1.183, 1.844, 6.965], [1.696, 10.424, 11.039], [8.297, 3.18, 11.191], [7.242, 2.264, 12.036], [5.341, 3.475, 5.868], [5.707, 10.045, 9.289], [5.621, 4.627, 13.518], [3.704, 10.429, 7.642], [3.813, 7.754, 8.095], [4.467, 9.959, 11.614], [9.808, 5.493, 11.496], [9.352, 4.511, 7.533], [2.787, 3.875, 6.229], [0.101, 6.034, 15.246], [4.206, 8.718, 5.749], [8.957, 3.497, 15.475], [10.36, 9.651, 9.331], [9.568, 2.434, 14.458], [7.757, 1.197, 13.124], [7.619, 1.687, 18.37], [7.197, 1.58, 5.59], [6.808, 8.868, 11.259], [3.209, 4.338, 9.318], [6.93, 6.392, 11.927], [8.646, 0.603, 7.582], [3.405, 3.936, 10.877], [1.56, 3.396, 7.176], [2.054, 3.38, 8.722], [3.425, 7.293, 9.555], [2.476, 3.707, 13.399], [0.398, 6.53, 12.113], [3.214, 0.467, 11.297], [2.26, 8.317, 9.923], [7.62, 7.162, 7.888], [9.89, 1.242, 5.347], [4.726, 0.668, 8.672], [5.926, 10.178, 10.896], [2.994, 1.117, 12.796], [8.622, 8.436, 7.885], [0.954, 9.113, 10.414], [7.133, 6.899, 9.399], [3.784, 1.227, 9.927], [4.421, 5.381, 12.727], [9.582, 4.357, 9.129], [0.354, 4.46, 6.898], [0.256, 8.012, 11.443], [4.675, 0.869, 5.413], [4.265, 4.461, 6.582], [6.448, 1.21, 11.057], [3.661, 10.243, 6.017], [2.694, 5.864, 9.43], [8.454, 5.859, 7.304], [1.902, 5.944, 12.118], [5.608, 1.663, 7.749], [6.248, 3.384, 12.703], [6.298, 7.531, 7.001], [9.986, 5.142, 19.012], [6.544, 1.641, 22.651], [5.737, 3.427, 17.592], [5.106, 1.64, 21.125], [2.883, 3.742, 15.5], [10.362, 5.135, 21.121], [6.218, 10.389, 20.838], [8.989, 5.134, 22.589], [3.693, 6.895, 20.646], [10.356, 1.64, 21.122], [9.805, 3.237, 16.87], [5.104, 8.641, 21.131], [3.691, 10.393, 20.643], [7.692, 10.388, 22.223], [8.951, 3.38, 20.638], [6.429, 8.948, 16.036], [7.694, 6.888, 22.223], [7.695, 3.385, 22.221], [10.271, 8.593, 18.834], [1.699, 2.009, 15.264], [3.733, 8.645, 22.603], [1.073, 8.991, 16.99], [7.76, 5.315, 17.767], [8.944, 6.89, 20.639], [3.81, 10.139, 18.569], [6.119, 1.574, 16.898], [1.292, 8.64, 22.65], [7.854, 8.514, 17.725], [2.442, 6.89, 22.228], [8.906, 0.297, 14.419], [6.227, 3.388, 20.83], [10.195, 1.802, 18.941], [10.123, 0.047, 16.592], [3.981, 3.533, 18.541], [0.978, 3.388, 20.83], [6.55, 5.136, 22.651], [8.7, 3.49, 18.567], [4.977, 8.616, 19.123], [1.94, 0.228, 17.922], [2.443, 3.388, 22.224], [0.034, 0.21, 13.429], [2.717, 8.319, 17.892], [0.971, 6.89, 20.837], [5.012, 9.561, 14.714], [0.969, 10.391, 20.837], [9.046, 6.909, 18.394], [2.439, 10.391, 22.227], [8.985, 8.64, 22.594], [7.398, 3.299, 15.83], [3.483, 0.279, 14.681], [3.734, 1.64, 22.599], [3.7, 3.386, 20.642], [6.052, 5.061, 16.414], [6.219, 6.891, 20.84], [1.298, 5.137, 22.65], [10.356, 8.64, 21.123], [5.111, 5.137, 21.126], [9.265, 5.078, 15.128], [7.438, 0.354, 15.973], [6.672, 5.581, 14.383], [8.941, 10.39, 20.636], [4.93, 5.222, 19.127], [4.858, 4.099, 14.87], [6.545, 8.639, 22.653], [2.291, 3.114, 17.528], [7.981, 8.734, 14.555], [1.292, 1.643, 22.652], [4.626, 1.578, 18.9], [0.825, 1.736, 17.171], [3.869, 5.035, 16.924], [3.738, 5.139, 22.595], [8.985, 1.635, 22.596], [5.703, 7.081, 16.599], [8.008, 6.977, 13.519], [4.283, 1.745, 15.8], [2.122, 9.554, 15.422], [8.768, 10.366, 18.394], [5.315, 10.214, 17.232], [0.903, 2.068, 13.112], [4.166, 6.904, 18.227], [10.383, 7.13, 16.476], [1.451, 5.217, 15.381]]}, "structure_after_r2SCAN": {"cell_angstrom": [10.5, 10.5, 28.0], "elements": "Si O O Si Si Si Si O O Si Si O Si O O O O O O Si O O Si O O O O Si O Si O Si O O O O O O Si O O O Si O Si O Si Si O Si O Si Si O O Si O O O O O O O Si O Si O O O O O O O O O Hf Hf Hf O O O Hf O Hf O Hf O Hf Hf Hf O O O Hf O O Hf Hf O O Hf Hf O O O Hf O O Hf O O Hf O O O O O Hf Hf O O Hf O O Hf O O Hf Hf O O O O O O O O O O O Hf O O O O In O O In O In In O O", "tags": "0001100000110101011101100110010111110111010011111000110111100100101010101212122222122221221121121121212111221112112121221122122221112112112111221111111111", "positions_angstrom": [[0.76, 0.581, 6.04], [4.452, 4.374, 8.206], [8.65, 3.185, 6.929], [3.031, 4.862, 12.171], [9.674, 4.027, 10.745], [4.683, 7.5, 6.739], [5.706, 1.906, 6.132], [0.191, 9.733, 6.747], [2.17, 0.05, 5.387], [8.631, 1.666, 6.34], [6.345, 7.376, 10.741], [4.73, 7.284, 10.485], [9.533, 9.768, 7.889], [10.395, 6.965, 13.61], [4.379, 6.017, 6.126], [0.427, 3.199, 11.299], [1.183, 1.844, 6.965], [1.698, 10.479, 10.996], [8.313, 3.221, 11.189], [7.212, 2.359, 12.026], [5.341, 3.475, 5.868], [5.715, 10.068, 9.305], [5.652, 4.829, 13.408], [3.704, 10.429, 7.642], [3.813, 7.754, 8.095], [4.431, 10.015, 11.585], [9.804, 5.552, 11.48], [9.352, 4.511, 7.533], [2.787, 3.875, 6.229], [0.108, 6.216, 15.127], [4.206, 8.718, 5.749], [8.942, 3.704, 15.302], [10.353, 9.725, 9.314], [9.562, 2.639, 14.299], [7.683, 1.324, 13.157], [7.599, 1.951, 18.21], [7.197, 1.58, 5.59], [6.773, 8.898, 11.278], [3.2, 4.365, 9.29], [6.923, 6.423, 11.898], [8.646, 0.603, 7.582], [3.449, 4.009, 10.843], [1.56, 3.396, 7.176], [2.054, 3.38, 8.722], [3.398, 7.309, 9.544], [2.5, 3.856, 13.312], [0.402, 6.619, 12.032], [3.203, 0.54, 11.246], [2.254, 8.356, 9.9], [7.62, 7.162, 7.888], [9.89, 1.242, 5.347], [4.726, 0.668, 8.672], [5.911, 10.227, 10.914], [2.993, 1.26, 12.702], [8.622, 8.436, 7.885], [0.956, 9.176, 10.369], [7.121, 6.929, 9.396], [3.784, 1.282, 9.885], [4.429, 5.556, 12.626], [9.582, 4.357, 9.129], [0.354, 4.46, 6.898], [0.212, 8.082, 11.349], [4.675, 0.869, 5.413], [4.265, 4.461, 6.582], [6.428, 1.264, 11.07], [3.661, 10.243, 6.017], [2.657, 5.886, 9.375], [8.454, 5.859, 7.304], [1.914, 6.061, 12.009], [5.608, 1.663, 7.749], [6.244, 3.534, 12.638], [6.298, 7.531, 7.001], [9.975, 5.407, 18.824], [6.526, 1.932, 22.458], [5.742, 3.679, 17.453], [5.088, 1.93, 20.932], [2.91, 3.918, 15.362], [10.344, 5.426, 20.928], [6.2, 10.679, 20.645], [8.971, 5.425, 22.396], [3.674, 7.186, 20.453], [10.338, 1.93, 20.929], [9.793, 3.482, 16.699], [5.086, 8.932, 20.938], [3.672, 10.684, 20.45], [7.674, 10.679, 22.03], [8.933, 3.67, 20.445], [6.398, 9.173, 15.892], [7.676, 7.178, 22.03], [7.677, 3.675, 22.028], [10.242, 8.868, 18.649], [1.684, 2.179, 15.127], [3.715, 8.936, 22.41], [1.062, 9.223, 16.822], [7.754, 5.585, 17.582], [8.926, 7.18, 20.446], [3.774, 10.416, 18.391], [6.108, 1.839, 16.722], [1.274, 8.931, 22.457], [7.819, 8.745, 17.562], [2.424, 7.18, 22.035], [8.921, 0.403, 14.361], [6.209, 3.679, 20.637], [10.177, 2.08, 18.768], [10.107, 0.276, 16.392], [3.969, 3.797, 18.374], [0.96, 3.678, 20.637], [6.532, 5.426, 22.458], [8.671, 3.76, 18.38], [4.959, 8.908, 18.927], [1.908, 0.465, 17.73], [2.425, 3.678, 22.031], [0.007, 0.337, 13.317], [2.652, 8.573, 17.804], [0.953, 7.18, 20.644], [5.071, 9.801, 14.491], [0.951, 10.681, 20.644], [9.037, 7.168, 18.222], [2.421, 10.681, 22.034], [8.967, 8.93, 22.401], [7.39, 3.502, 15.686], [3.516, 0.464, 14.568], [3.716, 1.931, 22.406], [3.682, 3.677, 20.449], [6.016, 5.329, 16.303], [6.201, 7.181, 20.647], [1.28, 5.428, 22.457], [10.338, 8.931, 20.93], [5.092, 5.428, 20.934], [9.247, 5.294, 14.965], [7.456, 0.543, 15.921], [6.675, 5.792, 14.308], [8.923, 10.681, 20.443], [4.949, 5.504, 18.927], [4.871, 4.33, 14.763], [6.527, 8.929, 22.46], [2.284, 3.323, 17.38], [7.989, 8.894, 14.453], [1.274, 1.934, 22.459], [4.618, 1.841, 18.718], [0.807, 1.987, 17.011], [3.831, 5.262, 16.781], [3.72, 5.429, 22.402], [8.966, 1.925, 22.403], [5.625, 7.344, 16.459], [8.05, 7.117, 13.431], [4.26, 2.014, 15.631], [2.165, 9.704, 15.269], [8.725, 10.621, 18.192], [5.218, 10.48, 16.99], [0.899, 2.192, 13.047], [4.115, 7.178, 18.084], [10.382, 7.344, 16.324], [1.435, 5.379, 15.267]]}, "run_times": ["melt and quench of 2 cells with the learned potential PET-MAD, 64 runs (154 atoms): 1,990 to 5,156 s each on 4 vCPUs (AMD EPYC, Intel Xeon).", "r²SCAN relaxation, 127 runs (154 atoms): 94 to 569 s each on 16 vCPUs (AMD EPYC, Intel Xeon).", "HSE06 single point, 4 runs (154 atoms): 332 to 412 s each on 16 vCPUs (AMD EPYC)."]}